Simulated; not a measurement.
{"material": "CuSe₂ on AlN(0001)", "family": "contacts to nitride semiconductors", "design": {"semiconductor": "AlN", "face": "(0001)", "contact": "CuSe2"}, "name": "CuSe₂ on AlN(0001)", "semiconductor": "AlN", "semiconductor_face": "(0001)", "contact": "CuSe2", "contact_structure": "relaxed from COD 4105298", "contact_space_group": "Pnnm", "spin": "none, so any magnetic order is left out", "terminating_element": null, "segregated_element": null, "method": "Periodic cells of alternating semiconductor and contact, each with two interfaces and its own orientation of the contact, which takes the strain. The learned potential PET-MAD chose each cell's endings and arrangement. Our DFT code then relaxed all but the semiconductor's middle in r²SCAN (PAW, 480 eV). A barrier joins r²SCAN's Fermi level to the bulk's HSE06 band edges through the electrostatic potential in that middle, with spin–orbit coupling in the valence edge. It is the named face's, and the interface energy is the mean of that face's and the opposite one's. The interface energy is against the bulk semiconductor and the strained contact, whose strain energy is the learned potential's, at the chemical potentials given, which are in the middle of any range that is left free, and against the pure element for any added atoms. That with no reservoir has each cell at the potentials that favour it least, of those that the two crystals allow. A relaxation has settled once its forces are under 0.12 eV/Å and the next step promises under 0.03 eV, or once they are under 0.35 eV/Å and two steps have gained under 0.03 eV.", "check_against_measurements": {"summary": "This method failed its comparison with measurements on such contacts. Against published electron barriers of 13 contacts on GaN and AlN, it was 1.16 eV off (root mean square), though studies of n-type and p-type layers differ by more than that among themselves. Within one study, the difference between two contacts was 1.00 eV off, which is worse than the 0.42 eV of predicting none. AlGaN₂, BN, most compounds and interface energies are unchecked. That comparison came before the search was made to favour stoichiometric faces, and a rerun of most of its cases was still worse than predicting none. The calculated gaps of GaN and AlN are 3.15 and 5.61 eV, against a measured 3.43 (Liu et al., MRS Proceedings) and 6.02 (Physical Review B 82, 075208, 2010). So these values are this method's, and aren't known to be a real contact's.", "properties": {}}, "notes": ["with one cell, the barrier is that of the arrangement found, and another search could give a different one", "on this polar face the barrier is rough, as the potential's slope in the semiconductor's middle is followed in a straight line to the face", "every interface is clean and at 0 K; the search lets the outer 3 to 4 Å of each crystal mix, which for a reactive metal can take up most or all of the contact, as that may be only 11 Å thick", "the search is short and can miss the lowest arrangement, and the barriers have no image lowering or band bending", "the k-mesh is shifted to leave out the zone's centre, so states at a band's very edge aren't sampled; a negative barrier means that the Fermi level lies in the band, and its size is rough", "VASP supplied the band edges' small steps from the k-mesh to the true extrema, and the spin–orbit shift", "in choosing the cells, any more or less N than a stoichiometric face has was priced at whichever end of the semiconductor's range of chemical potentials favours it least", "the search could add or remove outer atoms, so the element that meets the contact needn't be the one that usually ends this face"], "electron_barrier_eV": 2.66, "hole_barrier_eV": 2.95, "hse06_band_gap_eV": 5.61, "interface_energy_J_per_m2": 1.58, "interface_energy_with_no_reservoir_J_per_m2": 1.65, "values_are": "means over the cells", "cells_without_a_result": 0, "barrier_standard_error_eV": 0.27, "barrier_standard_error_is": "from the 0.27 eV by which such a contact's cells usually scatter", "chemical_potentials_against_the_elements_eV": {"Al": -1.63, "N": -1.63, "Cu": -0.2, "Se": -0.1}, "cells": [{"contact_face": "(100)", "contact_strains_percent": [0.3, -4.9], "area_angstrom2": 66.8, "formula": "Al72Cu18N72Se30", "electron_barrier_eV": 2.66, "hole_barrier_eV": 2.95, "interface_energy_J_per_m2": 1.58, "rough_electron_barrier_at_the_opposite_face_eV": 3.79, "k_mesh": [4, 4, 1], "largest_force_eV_per_angstrom": 0.077, "relaxation_settled": true, "thickest_mixed_layer_angstrom": 0.0, "contact_atoms": 48, "contact_atoms_over_3.6_angstrom_from_the_semiconductors": 32, "structure_from_the_learned_potential": {"lattice_angstrom": [[6.212, 0.0, 0.0], [0.0, 10.759, 0.0], [3.707, -4.28, 36.64]], "species": ["Cu", "Cu", "Cu", "Se", "Se", "Se", "Cu", "Se", "Se", "Cu", "Cu", "Se", "Cu", "Cu", "N", "N", "N", "N", "N", "N", "N", "N", "Al", "Al", "Al", "Al", "Al", "Al", "Al", "Al", "N", "N", "N", "N", "N", "N", "N", "N", "Al", "Al", "Al", "Al", "Al", "Al", "Al", "Al", "N", "N", "N", "N", "N", "N", "N", "N", "Al", "Al", "Al", "Al", "Al", "Al", "Al", "Al", "N", "N", "N", "N", "N", "N", "N", "N", "Al", "Al", "Al", "Al", "Al", "Al", "Al", "Al", "N", "N", "N", "N", "N", "N", "N", "N", "Al", "Al", "Al", "Al", "Al", "Al", "Al", "Al", "N", "N", "N", "N", "N", "N", "N", "N", "Al", "Al", "Al", "Al", "Al", "Al", "Al", "Al", "N", "N", "N", "N", "N", "N", "N", "N", "Al", "Al", "Al", "Al", "Al", "Al", "Al", "Al", "N", "N", "N", "N", "N", "N", "N", "N", "Al", "Al", "Al", "Al", "Al", "Al", "Al", "Al", "N", "N", "N", "N", "N", "N", "N", "N", "Al", "Al", "Al", "Al", "Al", "Al", "Al", "Al", "Se", "Se", "Se", "Se", "Se", "Se", "Cu", "Cu", "Cu", "Cu", "Se", "Se", "Se", "Se", "Se", "Se", "Cu", "Cu", "Cu", "Se", "Se", "Se", "Se", "Se", "Se", "Cu", "Cu", "Cu", "Se", "Se", "Se", "Se", "Se", "Se"], "cartesian_positions_angstrom": [[1.483, 3.494, -15.056], [1.452, 7.083, -14.942], [1.345, 10.654, -14.726], [5.603, 3.371, -13.776], [5.572, 7.11, -13.674], [4.988, 10.535, -13.491], [5.599, 5.24, -12.217], [1.791, 8.457, -12.191], [1.724, 2.202, -12.171], [4.355, 8.58, -12.175], [0.8, 10.692, -12.131], [3.075, 5.245, -12.114], [4.101, 2.919, -12.022], [3.289, 0.269, -11.989], [6.164, 5.37, -10.308], [1.579, 8.095, -10.279], [4.655, 8.089, -10.27], [1.547, 2.628, -10.258], [0.039, 10.744, -10.234], [3.07, 5.376, -10.199], [4.633, 2.687, -10.141], [3.132, 0.005, -10.068], [6.177, 7.158, -9.771], [1.47, 4.478, -9.731], [6.155, 1.745, -9.674], [3.149, 7.208, -9.681], [4.702, 9.86, -9.668], [4.676, 4.459, -9.637], [1.568, 9.905, -9.607], [3.138, 1.773, -9.569], [0.015, 7.172, -7.83], [1.538, 4.468, -7.816], [3.102, 7.166, -7.791], [6.212, 1.795, -7.759], [4.649, 4.499, -7.749], [4.682, 9.858, -7.742], [1.558, 9.846, -7.724], [3.091, 1.804, -7.696], [4.673, 8.065, -7.197], [6.21, 5.391, -7.196], [3.088, 5.375, -7.181], [3.121, 10.748, -7.168], [1.549, 8.056, -7.171], [4.66, 2.698, -7.164], [0.007, -0.001, -7.159], [1.537, 2.692, -7.15], [0.005, 0.001, -5.26], [3.11, -0.006, -5.262], [1.546, 2.696, -5.258], [6.214, 5.384, -5.288], [4.661, 2.695, -5.263], [3.096, 5.378, -5.281], [1.553, 8.06, -5.273], [4.661, 8.059, -5.286], [4.663, 9.857, -4.686], [1.556, 9.859, -4.683], [6.208, 1.793, -4.675], [4.658, 4.487, -4.689], [3.106, 1.792, -4.686], [1.547, 4.486, -4.677], [6.211, 7.17, -4.682], [3.108, 7.17, -4.685], [4.659, 9.863, -2.781], [1.553, 9.863, -2.781], [6.212, 1.793, -2.781], [4.659, 4.483, -2.781], [3.106, 1.793, -2.781], [1.553, 4.483, -2.781], [6.212, 7.173, -2.781], [3.106, 7.173, -2.781], [0.0, 0.0, -2.193], [3.106, 0.0, -2.193], [1.553, 2.69, -2.193], [6.212, 5.38, -2.193], [4.659, 2.69, -2.193], [3.106, 5.38, -2.193], [1.553, 8.069, -2.193], [4.659, 8.069, -2.193], [0.0, 0.0, -0.294], [3.106, 0.0, -0.294], [1.553, 2.69, -0.294], [6.212, 5.38, -0.294], [4.659, 2.69, -0.294], [3.106, 5.38, -0.294], [1.553, 8.069, -0.294], [4.659, 8.069, -0.294], [4.659, 9.863, 0.294], [1.553, 9.863, 0.294], [6.212, 1.793, 0.294], [4.659, 4.483, 0.294], [3.106, 1.793, 0.294], [1.553, 4.483, 0.294], [6.212, 7.173, 0.294], [3.106, 7.173, 0.294], [4.659, 9.863, 2.193], [1.553, 9.863, 2.193], [6.212, 1.793, 2.193], [4.659, 4.483, 2.193], [3.106, 1.793, 2.193], [1.553, 4.483, 2.193], [6.212, 7.173, 2.193], [3.106, 7.173, 2.193], [0.0, 0.0, 2.781], [3.106, 0.0, 2.781], [1.553, 2.69, 2.781], [6.212, 5.38, 2.781], [4.659, 2.69, 2.781], [3.106, 5.38, 2.781], [1.553, 8.069, 2.781], [4.659, 8.069, 2.781], [0.001, -0.002, 4.688], [3.108, 0.002, 4.682], [1.559, 2.693, 4.687], [6.208, 5.377, 4.692], [4.661, 2.69, 4.69], [3.103, 5.38, 4.688], [1.55, 8.068, 4.687], [4.653, 8.072, 4.693], [4.655, 9.869, 5.269], [1.559, 9.864, 5.259], [6.22, 1.794, 5.257], [4.652, 4.482, 5.266], [3.108, 1.791, 5.265], [1.553, 4.484, 5.269], [6.207, 7.172, 5.26], [3.099, 7.171, 5.265], [0.024, 1.793, 7.162], [1.568, 9.869, 7.165], [6.201, 7.168, 7.171], [3.11, 1.794, 7.176], [3.089, 7.172, 7.182], [4.641, 4.478, 7.185], [4.655, 9.873, 7.188], [1.552, 4.492, 7.188], [4.648, 8.069, 7.72], [0.019, 10.758, 7.729], [4.677, 2.67, 7.729], [6.195, 5.372, 7.74], [1.533, 8.085, 7.737], [1.567, 2.697, 7.75], [3.099, 5.388, 7.765], [3.1, 0.015, 7.775], [0.036, 10.741, 9.634], [4.718, 2.637, 9.631], [4.635, 8.065, 9.635], [6.168, 5.352, 9.66], [1.498, 8.093, 9.65], [1.581, 2.721, 9.675], [3.111, 0.034, 9.728], [3.097, 5.414, 9.737], [4.686, 9.869, 10.158], [6.172, 7.154, 10.2], [3.068, 7.24, 10.215], [0.068, 1.754, 10.234], [1.53, 4.504, 10.255], [4.629, 4.419, 10.241], [3.122, 1.85, 10.33], [1.574, 9.888, 10.361], [3.891, 3.276, 12.368], [1.195, 0.889, 12.391], [2.677, 8.418, 12.437], [4.822, 9.655, 12.537], [6.157, 6.845, 12.617], [0.991, 4.672, 12.642], [5.096, 1.3, 12.956], [2.656, 4.558, 14.32], [2.162, 1.039, 14.668], [2.445, 8.119, 14.876], [4.449, 1.065, 15.257], [4.731, 4.704, 15.349], [4.697, 8.101, 15.468], [1.469, 6.22, 15.862], [1.311, 9.928, 15.919], [1.317, 2.871, 15.933], [5.01, 2.831, 16.848], [4.994, 6.368, 17.061], [5.036, 10.012, 16.867], [2.627, 2.83, 17.856], [2.604, 6.316, 17.897], [2.639, 9.975, 17.864], [5.784, 1.039, 18.386], [5.741, 4.589, 18.54], [5.769, 8.149, 18.516], [1.901, 1.012, 19.45], [1.858, 4.559, 19.549], [1.889, 8.183, 19.501], [4.379, 1.028, 20.262], [4.303, 4.618, 20.403], [4.317, 8.115, 20.373], [1.297, 2.727, 21.223], [1.151, 6.367, 21.147], [1.31, 10.018, 21.142]]}, "structure_relaxed_in_r2scan": {"lattice_angstrom": [[6.212, 0.0, 0.0], [0.0, 10.759, 0.0], [3.658, -4.247, 36.668]], "species": ["Cu", "Cu", "Cu", "Se", "Se", "Se", "Cu", "Se", "Se", "Cu", "Cu", "Se", "Cu", "Cu", "N", "N", "N", "N", "N", "N", "N", "N", "Al", "Al", "Al", "Al", "Al", "Al", "Al", "Al", "N", "N", "N", "N", "N", "N", "N", "N", "Al", "Al", "Al", "Al", "Al", "Al", "Al", "Al", "N", "N", "N", "N", "N", "N", "N", "N", "Al", "Al", "Al", "Al", "Al", "Al", "Al", "Al", "N", "N", "N", "N", "N", "N", "N", "N", "Al", "Al", "Al", "Al", "Al", "Al", "Al", "Al", "N", "N", "N", "N", "N", "N", "N", "N", "Al", "Al", "Al", "Al", "Al", "Al", "Al", "Al", "N", "N", "N", "N", "N", "N", "N", "N", "Al", "Al", "Al", "Al", "Al", "Al", "Al", "Al", "N", "N", "N", "N", "N", "N", "N", "N", "Al", "Al", "Al", "Al", "Al", "Al", "Al", "Al", "N", "N", "N", "N", "N", "N", "N", "N", "Al", "Al", "Al", "Al", "Al", "Al", "Al", "Al", "N", "N", "N", "N", "N", "N", "N", "N", "Al", "Al", "Al", "Al", "Al", "Al", "Al", "Al", "Se", "Se", "Se", "Se", "Se", "Se", "Cu", "Cu", "Cu", "Cu", "Se", "Se", "Se", "Se", "Se", "Se", "Cu", "Cu", "Cu", "Se", "Se", "Se", "Se", "Se", "Se", "Cu", "Cu", "Cu", "Se", "Se", "Se", "Se", "Se", "Se"], "cartesian_positions_angstrom": [[1.467, 3.451, -15.102], [1.474, 7.05, -14.999], [1.33, 10.623, -14.732], [5.571, 3.362, -13.804], [5.587, 7.069, -13.69], [4.948, 10.502, -13.457], [5.6, 5.211, -12.204], [1.78, 8.459, -12.181], [1.725, 2.241, -12.156], [4.361, 8.512, -12.174], [0.733, 10.705, -12.117], [3.082, 5.245, -12.102], [4.112, 2.945, -12.029], [3.198, 0.247, -12.016], [6.161, 5.375, -10.285], [1.579, 8.111, -10.259], [4.656, 8.094, -10.248], [1.553, 2.638, -10.235], [0.042, 10.753, -10.208], [3.064, 5.384, -10.178], [4.631, 2.694, -10.128], [3.14, 0.009, -10.063], [6.181, 7.166, -9.767], [1.468, 4.485, -9.72], [6.155, 1.757, -9.676], [3.146, 7.216, -9.676], [4.703, 9.868, -9.667], [4.67, 4.467, -9.635], [1.574, 9.915, -9.599], [3.139, 1.774, -9.57], [0.018, 7.175, -7.817], [1.537, 4.47, -7.801], [3.102, 7.17, -7.777], [6.214, 1.797, -7.751], [4.646, 4.501, -7.738], [4.684, 9.86, -7.732], [1.56, 9.85, -7.711], [3.091, 1.805, -7.686], [4.675, 8.068, -7.198], [6.209, 5.393, -7.197], [3.087, 5.378, -7.181], [3.123, 10.751, -7.169], [1.55, 8.062, -7.169], [4.66, 2.7, -7.168], [0.008, 0.002, -7.16], [1.538, 2.694, -7.151], [0.005, 0.005, -5.255], [3.112, -0.002, -5.258], [1.547, 2.699, -5.254], [6.213, 5.386, -5.283], [4.662, 2.695, -5.261], [3.096, 5.38, -5.276], [1.553, 8.063, -5.267], [4.662, 8.061, -5.28], [4.663, 9.859, -4.69], [1.557, 9.863, -4.687], [6.209, 1.795, -4.679], [4.658, 4.487, -4.693], [3.107, 1.794, -4.69], [1.547, 4.488, -4.681], [6.212, 7.172, -4.685], [3.108, 7.172, -4.688], [4.659, 9.863, -2.781], [1.553, 9.863, -2.781], [6.212, 1.793, -2.781], [4.659, 4.483, -2.781], [3.106, 1.793, -2.781], [1.553, 4.483, -2.781], [6.212, 7.173, -2.781], [3.106, 7.173, -2.781], [0.0, 0.0, -2.193], [3.106, 0.0, -2.193], [1.553, 2.69, -2.193], [6.212, 5.38, -2.193], [4.659, 2.69, -2.193], [3.106, 5.38, -2.193], [1.553, 8.069, -2.193], [4.659, 8.069, -2.193], [0.0, 0.0, -0.294], [3.106, 0.0, -0.294], [1.553, 2.69, -0.294], [6.212, 5.38, -0.294], [4.659, 2.69, -0.294], [3.106, 5.38, -0.294], [1.553, 8.069, -0.294], [4.659, 8.069, -0.294], [4.659, 9.863, 0.294], [1.553, 9.863, 0.294], [6.212, 1.793, 0.294], [4.659, 4.483, 0.294], [3.106, 1.793, 0.294], [1.553, 4.483, 0.294], [6.212, 7.173, 0.294], [3.106, 7.173, 0.294], [4.659, 9.863, 2.193], [1.553, 9.863, 2.193], [6.212, 1.793, 2.193], [4.659, 4.483, 2.193], [3.106, 1.793, 2.193], [1.553, 4.483, 2.193], [6.212, 7.173, 2.193], [3.106, 7.173, 2.193], [0.0, 0.0, 2.781], [3.106, 0.0, 2.781], [1.553, 2.69, 2.781], [6.212, 5.38, 2.781], [4.659, 2.69, 2.781], [3.106, 5.38, 2.781], [1.553, 8.069, 2.781], [4.659, 8.069, 2.781], [-0.0, -0.0, 4.684], [3.107, 0.003, 4.678], [1.557, 2.695, 4.683], [6.207, 5.376, 4.688], [4.66, 2.69, 4.686], [3.103, 5.381, 4.684], [1.548, 8.07, 4.683], [4.653, 8.071, 4.688], [4.654, 9.867, 5.271], [1.558, 9.865, 5.264], [6.218, 1.794, 5.263], [4.65, 4.481, 5.274], [3.106, 1.792, 5.27], [1.552, 4.486, 5.274], [6.207, 7.171, 5.265], [3.098, 7.172, 5.271], [0.02, 1.792, 7.16], [1.565, 9.866, 7.159], [6.199, 7.166, 7.165], [3.108, 1.792, 7.172], [3.087, 7.172, 7.178], [4.638, 4.476, 7.184], [4.652, 9.87, 7.178], [1.551, 4.492, 7.183], [4.646, 8.069, 7.735], [0.016, 10.756, 7.74], [4.673, 2.667, 7.748], [6.193, 5.371, 7.753], [1.53, 8.084, 7.753], [1.565, 2.698, 7.761], [3.098, 5.39, 7.782], [3.099, 0.012, 7.788], [0.032, 10.739, 9.625], [4.714, 2.633, 9.636], [4.638, 8.069, 9.63], [6.166, 5.353, 9.655], [1.497, 8.095, 9.648], [1.575, 2.727, 9.667], [3.115, 0.032, 9.713], [3.096, 5.418, 9.732], [4.686, 9.871, 10.178], [6.175, 7.155, 10.214], [3.072, 7.246, 10.234], [0.069, 1.749, 10.243], [1.529, 4.506, 10.259], [4.627, 4.42, 10.255], [3.106, 1.842, 10.349], [1.574, 9.89, 10.378], [3.921, 3.297, 12.375], [1.252, 0.866, 12.374], [2.74, 8.399, 12.444], [4.838, 9.711, 12.558], [6.16, 6.836, 12.62], [1.009, 4.678, 12.648], [5.219, 1.39, 13.03], [2.802, 4.594, 14.203], [2.2, 0.998, 14.678], [2.542, 8.118, 14.876], [4.497, 1.083, 15.293], [4.806, 4.667, 15.374], [4.798, 8.11, 15.504], [1.626, 6.135, 15.733], [1.365, 9.903, 15.907], [1.331, 2.834, 15.922], [4.982, 2.843, 16.909], [4.994, 6.361, 17.074], [5.056, 9.987, 16.931], [2.558, 2.797, 17.883], [2.549, 6.306, 17.886], [2.617, 9.975, 17.896], [5.765, 1.03, 18.367], [5.71, 4.584, 18.528], [5.756, 8.138, 18.498], [1.856, 0.993, 19.443], [1.825, 4.574, 19.545], [1.867, 8.174, 19.504], [4.349, 1.03, 20.256], [4.25, 4.608, 20.402], [4.264, 8.114, 20.353], [1.278, 2.712, 21.229], [1.106, 6.371, 21.156], [1.252, 10.03, 21.154]]}}], "notes_on_the_results": {"notes": ["the search could add or remove atoms at the chemical potentials given, as if from a reservoir, and the interface energy includes what that gained; had the two crystals been their only source, with pure elements left over, the same cells would give 1.65 J/m², or less if those elements reacted in turn"]}, "run_times": ["structure search with the learned potential PET-MAD (192 atoms): 1,036 s on 16 vCPUs (AMD EPYC).", "r²SCAN relaxation in our DFT code (192 atoms): 371 s on 16 vCPUs (AMD EPYC).", "r²SCAN single point in our DFT code (192 atoms): 1,165 s on 16 vCPUs (AMD EPYC)."]}